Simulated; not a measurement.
{"formula": "TlCrGeS3", "space_group": "P2_1/m", "property": "orbital make-up of the electronic states", "method": {"name": "r²SCAN, with Löwdin's projections of the states", "program": "our DFT code", "known_error": "In our tests on 61 crystals, our DFT code and VASP agreed within 0.05 eV on a centre and 1 point on a share nine times in ten, but another choice of orbitals often changes a share by 10 to 60% of itself, and typically moves a centre by 0.1 eV, or by 0.3 for an early metal's d and 0.7 for a metal's p."}, "notes": ["Our DFT code projects the states on free atoms' orbitals, made orthogonal by Löwdin's method, and our own script averages over energy, so counts and shares are approximate.", "A shell's centre is the mean energy of the middle 80% of its filled states, over all its element's atoms, and its marks are the means around their 10% and 90% points. Its count includes its share of the bonds, so a formally empty shell has one too.", "Energies are from the valence-band top, and states are counted down to −17 eV. A shell may have gaps between its marks, so its centre is a mean and needn't be a level. Weight in a distant band can pull a mark far out, and the centre too.", "The shares of the highest filled and the lowest empty state are means over any states that are degenerate with them. Those within 0.3 eV can differ, since a flatter band nearby can outweigh that state.", "The rest of the states lies in shells that aren't named, such as most elements' outer s, or in no orbital, as between the atoms. Most metals' empty p shells aren't projected on, so their neighbours' counts and shares take in part of that weight.", "These states are calculated without spin–orbit coupling, which would split Tl 6p.", "The remaining notes are on the crystal's structure and ground state.", "With spin–orbit coupling a gap in r²SCAN is usually too narrow, so it needn't be nearer the real one than the gap without.", "r²SCAN can choose the wrong magnetic order, or give one to a crystal that really has none."], "caution": "The crystal's structure or ground state is in some doubt; see the notes after the results.", "values": {"filled_shells": {"Tl 6s": {"electrons_per_atom": 1.8, "centre_eV": -5.59, "lower_mark_eV": -7.4, "upper_mark_eV": -2.6}, "Tl 6p": {"electrons_per_atom": 0.9, "centre_eV": null, "lower_mark_eV": null, "upper_mark_eV": -1.8}, "Cr 3d": {"electrons_per_atom": 4.7, "centre_eV": -2.9, "lower_mark_eV": -5.9, "upper_mark_eV": -1.5}, "Ge 4s": {"electrons_per_atom": 1.6, "centre_eV": -8.09, "lower_mark_eV": -14.3, "upper_mark_eV": -1.6}, "Ge 4p": {"electrons_per_atom": 2.2, "centre_eV": null, "lower_mark_eV": null, "upper_mark_eV": -1.8}, "S 3p": {"electrons_per_atom": 4.6, "centre_eV": -3.66, "lower_mark_eV": -6.3, "upper_mark_eV": -1.7}}, "shares_within_0.3_eV_of_the_valence_band_top_percent": {"S 3p": 46, "Ge 4s": 18, "Ge 4p": 12, "Cr 3d": 8, "Tl 6p": 6, "Tl 6s": 4, "the rest": 6}, "shares_within_0.3_eV_of_the_conduction_band_bottom_percent": {"Tl 6p": 35, "Cr 3d": 35, "S 3p": 14, "Ge 4p": 3, "Tl 6s": 1, "the rest": 11}, "shares_of_the_highest_filled_state_percent": {"S 3p": 45, "Ge 4s": 19, "Ge 4p": 13, "Cr 3d": 9, "Tl 6p": 5, "Tl 6s": 5, "the rest": 4}, "shares_of_the_lowest_empty_state_percent": {"Tl 6p": 38, "Cr 3d": 36, "S 3p": 11, "Ge 4p": 4, "the rest": 11}, "other_spins_edge_below_the_valence_band_top_eV": 0.17, "other_spins_edge_above_the_conduction_band_bottom_eV": 0.4, "top_and_bottom_have_opposite_spins": false}, "structure": {"cell": {"a": 8.031, "b": 3.601, "c": 10.035, "beta": 109.81}, "sites": [["Tl", "2e", 0.2247, 0.25, 0.2531], ["Cr", "2e", 0.627, 0.25, 0.1518], ["Ge", "2e", 0.1444, 0.25, 0.5586], ["S", "2e", 0.1523, 0.25, 0.7918], ["S", "2e", 0.5902, 0.25, 0.9059], ["S", "2e", 0.6436, 0.25, 0.4012]], "relaxed_in": "r²SCAN", "starting_structure": "a calculated one from the Open Quantum Materials Database"}, "ground_state": {"method": "r²SCAN", "program": "our DFT code", "energy_above_hull_meV_per_atom": 29, "magnetic_order": "ferromagnetic"}, "notes_on_the_results": {"notes": ["Part of Tl 6p lies far down, among the s bands, which pull its lower mark down to −13.8 eV, and can pull its centre too, which comes out at −5.68 eV, so neither is given as a value.", "Part of Ge 4p lies far down, among the s bands, which pull its lower mark down to −13.7 eV, and can pull its centre too, which comes out at −5.51 eV, so neither is given as a value.", "The remaining notes are on the crystal's structure and ground state.", "Without a U, the gap in r²SCAN of a compound with moments on an open d shell can be several times too narrow."]}, "run_times": {"this_property": ["Our DFT code, r²SCAN single point with density of states (12 atoms, 96 k-points, 720-point k-mesh for the density of states, spin-polarised): 33 s on 16 vCPUs (AMD EPYC)."]}}